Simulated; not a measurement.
{"material": "amorphous SiO₂/largely crystalline HfO₂ with an oxide layer of 75% Ti and 25% In", "family": "dipole layers between amorphous silica and largely crystalline hafnia", "design": {"dopant": "In", "codopant": "Ti", "share": 75}, "added_cations_1e14_per_cm2": {"In": 1.81, "Ti": 5.44}, "method": "Learned potentials made this structure. NEP89 quenched the two films, and PET-MAD relaxed them, and then, with every mass set to 25 u, melted the middle of the stack at 5000 K, held it at 3200 K for 4.5 ps, cooled it to 1400 K in 9 ps and then to 100 K, and relaxed it. r²SCAN at 500 eV (PAW, Γ point, dipole correction) then relaxed it for up to 12 steps, towards 0.12 eV/Å. Atoms tagged 0 stayed where the potentials put them, and those tagged 2 moved as one body. The undoped stacks' and crystalline oxides' values were calculated beforehand in the DFT code, with the same PAW files. A threshold shift is the vacuum step of a blank, which is the same stack with a layer of HfO₂, less this stack's.", "check_against_measurements": "This method missed its check: for six elements, differences between mean shifts were 0.32 V off, where 0.25 was allowed and predicting no change gives 0.44. That supports a large change's direction, and not its size. The other quantities are unchecked. No measured shift was compared for In. Measured with Ti alone, in other stacks: about +0.25 V for 1 nm of its oxide (Maeng et al., Applied Physics Letters 96, 082905, 2010).", "limits": "There is no silicon channel, gate metal or fixed charge, and the layer was put at the interface by hand. The potentials have no explicit long-range electrostatics. PET-MAD's energies favour large dipoles more than r²SCAN's do, so it probably exaggerates differences between layers. The slab's free faces can set its gap. The melt's height is fixed by an assumed volume for each oxide, which the added thickness mostly repeats.", "note": "This is one small glass. Its step scatters from glass to glass by 0.6 to 1.2 V, depending on the layer, so only the mean of many is a prediction. A state's shares are as the DFT code divides it among the atoms, and another division would give other shares.", "zero_of_the_shifts": "The blank only adds HfO₂ to HfO₂, which should shift nothing, yet its vacuum step lies 0.26 ± 0.05 V from that of the stack with no layer, for an unknown cause. So the zero of these shifts is unsure by about that much, and those from the blank were mostly more negative than the measured ones. This layer's mean shift is negative from the blank and positive from the stack with no layer, so the calculation doesn't show which way it moves a threshold.", "threshold_shift_of_all_cells_V": {"mean": -0.133, "standard_error": 0.06, "cells": 127, "mean_from_the_stack_with_no_layer": 0.128}, "r2SCAN": {"vacuum_step_hafnia_less_silica_eV": -1.388, "slab_gap_eV": 2.741, "highest_filled_state_shares": {"O": 0.95, "Si": 0.0, "Hf": 0.0, "Ti": 0.0, "In": 0.04}, "lowest_empty_state_shares": {"O": 0.36, "Si": 0.02, "Hf": 0.01, "Ti": 0.3, "In": 0.31}, "threshold_shift_V": 0.122, "largest_force_left_eV_per_angstrom": 0.247, "dopants": {"In": {"effective_coordination_number": 3.76, "oxygen_bond_angstrom": 2.068, "share_of_its_oxygens_on_Si": 0.43, "share_of_its_oxygens_on_Hf": 0.43}, "Ti": {"effective_coordination_number": 3.98, "oxygen_bond_angstrom": 1.849, "share_of_its_oxygens_on_Si": 0.55, "share_of_its_oxygens_on_Hf": 0.27}}, "Si_O_Si_bridges": 40, "oxygens_on_one_Si": 16, "O_O_bonds": 0}, "structure_from_the_learned_potentials": {"cell_angstrom": [10.5, 10.5, 29.0], "elements": "O O Si O O O O O O Si Si O Si Si Si O O O Si O O O Si O O O Si Si O O Si O O O Si O Si O O Si O O O O O Si O Si O Si Si O O Si Si Si O O O O O Si O O O O Si Si O O O O Hf O O Hf Hf O O Hf O O O Hf O O O O O O O O O Hf O O O Hf Hf O O Hf O Hf O O Hf O Hf O Hf O O O Hf O Hf Hf O O O O O Hf Hf O Hf Hf Hf Hf O O O O O O Hf O O O O Hf O O O O O Ti Ti O Ti In O O Ti O O O Ti O O Ti O O O O In", "tags": "01111011100000101111101111100001011011100010001001100011011011101101010121122121111122211211222211222111122221212111122222112112111111221122222211111111111111111111111", "positions_angstrom": [[4.499, 5.243, 8.083], [2.238, 2.726, 9.444], [4.766, 7.102, 13.287], [5.188, 4.351, 16.081], [4.862, 10.168, 12.101], [5.368, 9.921, 7.913], [6.213, 7.71, 13.578], [8.262, 7.69, 10.552], [7.918, 5.182, 11.176], [0.792, 3.009, 8.734], [7.914, 2.068, 6.459], [8.447, 5.785, 8.592], [2.76, 0.124, 5.719], [0.438, 2.083, 5.949], [7.7, 6.277, 10.002], [2.792, 8.955, 5.306], [0.216, 10.288, 18.235], [10.219, 9.245, 11.417], [8.973, 3.919, 14.951], [8.671, 8.263, 13.29], [3.732, 10.428, 18.006], [0.823, 3.657, 5.564], [3.712, 9.253, 11.381], [4.005, 2.508, 11.328], [0.608, 1.226, 11.598], [1.543, 3.684, 11.668], [9.036, 4.893, 12.279], [3.788, 9.513, 8.106], [1.086, 4.467, 8.015], [6.609, 2.054, 5.454], [2.963, 7.455, 6.136], [4.032, 7.72, 11.928], [4.731, 3.863, 5.829], [6.424, 2.11, 12.197], [5.001, 5.108, 9.609], [4.02, 1.155, 5.3], [1.515, 3.31, 15.226], [2.255, 9.678, 11.94], [6.06, 6.322, 9.838], [8.201, 5.135, 7.136], [9.337, 1.757, 5.706], [6.716, 5.608, 6.567], [8.523, 5.003, 13.824], [8.079, 3.522, 7.163], [2.84, 0.066, 7.338], [6.01, 0.874, 8.329], [5.836, 3.75, 9.971], [5.057, 2.26, 5.987], [9.622, 5.495, 6.365], [0.163, 2.73, 11.383], [2.882, 3.482, 10.709], [3.342, 8.028, 7.613], [1.396, 0.926, 5.259], [5.08, 5.308, 6.554], [5.573, 2.418, 10.859], [4.204, 8.561, 15.736], [7.493, 1.018, 7.65], [5.928, 1.152, 9.898], [0.986, 6.816, 14.642], [1.676, 6.366, 6.153], [3.582, 4.936, 10.443], [8.709, 8.729, 11.743], [10.161, 2.952, 9.845], [4.261, 6.503, 5.756], [3.634, 9.436, 9.755], [9.159, 4.69, 16.359], [0.707, 5.04, 6.503], [0.762, 10.21, 12.187], [0.707, 1.94, 7.531], [10.32, 5.799, 11.951], [5.08, 1.998, 7.6], [7.692, 10.018, 11.64], [9.017, 4.774, 22.202], [5.563, 2.366, 19.499], [8.941, 10.314, 20.037], [3.766, 2.187, 23.308], [7.266, 2.188, 23.31], [3.723, 5.055, 18.201], [5.514, 6.136, 23.683], [1.978, 9.164, 18.189], [2.066, 10.29, 20.02], [5.567, 10.324, 19.964], [1.477, 9.485, 16.204], [9.001, 8.962, 18.136], [0.262, 8.91, 21.926], [9.018, 3.331, 23.732], [3.765, 8.909, 21.923], [5.276, 7.625, 19.584], [7.631, 2.43, 17.732], [3.769, 6.188, 21.724], [0.257, 5.189, 18.273], [8.638, 8.413, 16.108], [7.26, 8.908, 21.925], [9.01, 10.022, 22.209], [7.263, 6.189, 21.724], [9.011, 0.888, 23.682], [1.996, 5.058, 20.113], [0.288, 6.576, 19.681], [5.513, 10.026, 22.212], [7.27, 3.659, 21.916], [2.014, 3.329, 23.726], [0.222, 1.212, 19.633], [7.195, 4.968, 18.214], [5.419, 3.913, 18.136], [9.076, 7.618, 19.755], [0.266, 6.19, 21.723], [5.518, 4.776, 22.201], [5.514, 0.891, 23.689], [0.262, 7.433, 23.312], [7.239, 7.852, 18.211], [3.764, 7.434, 23.312], [5.81, 8.637, 16.099], [9.009, 8.577, 23.737], [1.676, 4.317, 16.45], [9.041, 3.857, 18.413], [2.116, 7.608, 19.572], [7.228, 6.422, 19.616], [0.264, 2.186, 23.306], [2.013, 6.134, 23.679], [3.768, 3.658, 21.914], [2.014, 0.887, 23.679], [0.261, 0.939, 21.723], [3.82, 7.515, 14.571], [7.322, 1.164, 19.555], [7.26, 7.433, 23.313], [4.732, 5.462, 13.245], [1.978, 3.79, 18.424], [2.013, 10.021, 22.207], [5.615, 9.074, 18.189], [3.74, 6.368, 19.684], [3.66, 8.097, 17.237], [8.959, 2.377, 19.893], [5.485, 5.08, 20.061], [0.274, 7.741, 17.835], [3.771, 0.939, 21.725], [2.013, 8.577, 23.735], [3.791, 1.209, 19.555], [2.071, 2.307, 19.836], [7.261, 0.939, 21.726], [0.266, 3.659, 21.912], [5.511, 8.58, 23.741], [2.017, 4.773, 22.201], [9.014, 6.136, 23.681], [5.516, 3.333, 23.727], [8.977, 5.102, 20.079], [0.427, 10.367, 13.754], [3.634, 2.522, 17.749], [7.619, 1.298, 16.187], [6.466, 0.314, 12.666], [0.027, 3.43, 14.571], [4.043, 1.224, 16.057], [1.391, 5.557, 13.178], [7.117, 10.441, 14.389], [7.914, 2.714, 15.054], [0.55, 0.263, 15.499], [9.435, 3.292, 12.222], [1.831, 1.753, 15.57], [2.542, 4.035, 14.145], [4.502, 4.059, 14.509], [9.326, 0.63, 16.101], [7.365, 10.35, 17.943], [7.504, 8.589, 14.713], [0.234, 2.65, 18.129], [5.735, 1.154, 16.491], [4.414, 2.27, 14.545], [3.825, 10.088, 15.283], [0.237, 6.204, 16.354]]}, "structure_after_r2SCAN": {"cell_angstrom": [10.5, 10.5, 29.0], "elements": "O O Si O O O O O O Si Si O Si Si Si O O O Si O O O Si O O O Si Si O O Si O O O Si O Si O O Si O O O O O Si O Si O Si Si O O Si Si Si O O O O O Si O O O O Si Si O O O O Hf O O Hf Hf O O Hf O O O Hf O O O O O O O O O Hf O O O Hf Hf O O Hf O Hf O O Hf O Hf O Hf O O O Hf O Hf Hf O O O O O Hf Hf O Hf Hf Hf Hf O O O O O O Hf O O O O Hf O O O O O Ti Ti O Ti In O O Ti O O O Ti O O Ti O O O O In", "tags": "01111011100000101111101111100001011011100010001001100011011011101101010121122121111122211211222211222111122221212111122222112112111111221122222211111111111111111111111", "positions_angstrom": [[4.499, 5.243, 8.083], [2.252, 2.712, 9.402], [4.479, 7.069, 13.314], [4.862, 4.439, 16.111], [4.836, 10.119, 12.066], [5.368, 9.921, 7.913], [5.986, 7.46, 13.676], [8.234, 7.636, 10.579], [8.002, 5.1, 11.136], [0.792, 3.009, 8.734], [7.914, 2.068, 6.459], [8.447, 5.785, 8.592], [2.76, 0.124, 5.719], [0.438, 2.083, 5.949], [7.705, 6.218, 10.01], [2.792, 8.955, 5.306], [-0.09, 10.538, 18.265], [10.197, 9.1, 11.541], [8.656, 3.869, 14.992], [8.43, 8.184, 13.303], [3.351, 10.62, 17.982], [0.823, 3.657, 5.564], [3.632, 9.263, 11.374], [4.0, 2.469, 11.305], [0.502, 1.127, 11.465], [1.544, 3.57, 11.651], [9.06, 4.81, 12.298], [3.788, 9.513, 8.106], [1.086, 4.467, 8.015], [6.609, 2.054, 5.454], [2.963, 7.455, 6.136], [3.892, 7.723, 11.922], [4.731, 3.863, 5.829], [6.401, 2.094, 12.202], [4.992, 5.071, 9.607], [4.02, 1.155, 5.3], [1.177, 3.274, 15.33], [2.206, 9.713, 11.995], [6.065, 6.266, 9.879], [8.201, 5.135, 7.136], [9.337, 1.757, 5.706], [6.716, 5.608, 6.567], [8.39, 4.918, 13.782], [8.079, 3.522, 7.163], [2.84, 0.066, 7.338], [6.01, 0.874, 8.329], [5.844, 3.718, 9.957], [5.057, 2.26, 5.987], [9.622, 5.495, 6.365], [0.174, 2.678, 11.358], [2.866, 3.445, 10.699], [3.342, 8.028, 7.613], [1.396, 0.926, 5.259], [5.08, 5.308, 6.554], [5.564, 2.398, 10.852], [3.9, 8.613, 15.757], [7.493, 1.018, 7.65], [5.929, 1.125, 9.903], [0.767, 6.924, 14.927], [1.676, 6.366, 6.153], [3.582, 4.892, 10.43], [8.647, 8.67, 11.772], [10.153, 2.972, 9.835], [4.261, 6.503, 5.756], [3.578, 9.446, 9.752], [8.726, 4.761, 16.339], [0.707, 5.04, 6.503], [0.686, 10.195, 12.201], [0.707, 1.94, 7.531], [10.342, 5.759, 12.102], [5.08, 1.998, 7.6], [7.71, 10.006, 11.614], [8.669, 4.989, 22.216], [5.256, 2.569, 19.546], [8.604, 10.492, 20.061], [3.417, 2.402, 23.322], [6.917, 2.403, 23.324], [3.393, 5.258, 18.223], [5.166, 6.351, 23.697], [1.621, 9.336, 18.214], [1.745, 10.493, 20.036], [5.211, 10.519, 19.949], [1.085, 9.542, 16.232], [8.684, 9.192, 18.362], [-0.087, 9.126, 21.94], [8.67, 3.547, 23.746], [3.417, 9.125, 21.937], [4.941, 7.821, 19.582], [7.298, 2.566, 17.735], [3.421, 6.403, 21.738], [-0.144, 5.434, 18.161], [8.339, 8.109, 16.082], [6.912, 9.124, 21.939], [8.662, 10.238, 22.223], [6.915, 6.405, 21.738], [8.663, 1.103, 23.696], [1.612, 5.282, 20.104], [-0.058, 6.728, 19.667], [5.165, 10.241, 22.226], [6.922, 3.875, 21.93], [1.666, 3.544, 23.74], [-0.076, 1.453, 19.656], [6.851, 5.162, 18.237], [5.064, 4.108, 18.174], [8.724, 7.811, 19.883], [-0.082, 6.406, 21.737], [5.17, 4.991, 22.215], [5.166, 1.106, 23.703], [-0.086, 7.648, 23.326], [6.938, 8.077, 18.273], [3.416, 7.649, 23.326], [5.509, 8.688, 16.101], [8.661, 8.793, 23.751], [1.45, 4.316, 16.478], [8.701, 4.047, 18.405], [1.773, 7.805, 19.584], [6.885, 6.61, 19.643], [-0.084, 2.402, 23.32], [1.665, 6.349, 23.693], [3.42, 3.873, 21.928], [1.666, 1.102, 23.693], [-0.087, 1.154, 21.737], [3.534, 7.581, 14.567], [6.972, 1.385, 19.574], [6.912, 7.649, 23.327], [4.192, 5.456, 13.27], [1.653, 3.998, 18.416], [1.665, 10.236, 22.221], [5.296, 9.245, 18.181], [3.394, 6.581, 19.693], [3.358, 8.247, 17.281], [8.612, 2.567, 19.909], [5.139, 5.288, 20.084], [-0.134, 8.004, 17.954], [3.423, 1.154, 21.739], [1.665, 8.792, 23.749], [3.453, 1.4, 19.562], [1.745, 2.518, 19.856], [6.913, 1.155, 21.74], [-0.082, 3.874, 21.926], [5.162, 8.796, 23.755], [1.669, 4.988, 22.215], [8.666, 6.351, 23.695], [5.168, 3.549, 23.741], [8.66, 5.293, 20.079], [0.27, 10.462, 13.739], [3.357, 2.698, 17.832], [7.271, 1.33, 16.266], [6.435, 0.289, 12.603], [-0.352, 3.187, 14.817], [3.681, 1.229, 16.112], [1.315, 5.769, 13.452], [6.891, 10.317, 14.335], [7.548, 2.703, 15.072], [0.204, 0.322, 15.503], [9.482, 3.226, 12.259], [1.575, 1.734, 15.713], [2.144, 3.965, 14.177], [4.102, 4.072, 14.59], [8.942, 0.534, 16.113], [7.055, 10.523, 17.978], [7.213, 8.476, 14.688], [-0.105, 2.866, 18.167], [5.408, 1.118, 16.493], [4.068, 2.305, 14.619], [3.482, 10.122, 15.3], [-0.636, 6.644, 16.299]]}, "run_times": ["melt and quench of 2 cells with the learned potential PET-MAD, 64 runs (167 atoms): 2,274 to 6,223 s each on 4 vCPUs (AMD EPYC, Intel Xeon).", "r²SCAN relaxation, 128 runs (167 atoms): 106 to 886 s each on 16 vCPUs (AMD EPYC, Intel Xeon).", "HSE06 single point, 4 runs (167 atoms): 436 to 831 s each on 16 vCPUs (AMD EPYC, Intel Xeon)."]}